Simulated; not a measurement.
{"step": "SiFI2* → SiFI* + I*", "face": "CoSi(100)", "about": "Part of a network of reactions for the thermal atomic layer deposition of CoSi on itself. The slab was cut from the crystal at rev-vdW-DF2's lattice (a = 4.419 Å), and is 7.5 Å thick, with its lowest 50% of atoms held and Co and Si outermost. In rev-vdW-DF2 it had the lowest surface energy, by only 1 to 3%, of 29 endings of 6 low-index faces that aren't polar, each in its smallest cell, at chemical potentials midway between those of the film's equilibria with its two neighbouring solids. In rev-vdW-DF2's tests of this slab with Cl, CO and an adatom, a finer k-mesh than the energies' moved an energy of adsorption by up to 0.008 eV (0.5%), a wider cell (where the site was the same) by 0.005 eV (0.3%), and more held layers by 0.01 eV (0.7%), where the percentages are of those energies' mean size. The clean slab has no moment in rev-vdW-DF2, but r²SCAN+rVV10 has a magnetic state that is 20 meV an atom lower, which isn't used.", "method": "Plane-wave PAW DFT in our DFT code. rev-vdW-DF2 made the structures and vibrations, from starts that learned potentials proposed, and r²SCAN+rVV10, optB88-vdW and RPBE are single points on those structures. optB88-vdW is close kin to rev-vdW-DF2, so their agreement shows little, and RPBE has no dispersion, so it binds large fragments too weakly. A star marks what is adsorbed. Each fragment is alone in its cell on a clean face, where a film that grows is crowded and rough. Energies are electronic, with no zero-point energy unless they say so. The slab is Co48Si48, with its lowest 48 atoms held, in a cell of 1.17 nm² by 25 Å, with a dipole correction. Its k-mesh is 2×2 shifted for structures and 3×3 for energies, which are extrapolated from a Gaussian smearing of 0.2 eV. Each energy had a search for lower electronic states. rev-vdW-DF2's also tested for a magnet, and the other methods have spin only where it found one. Wavenumbers are with the slab held still, so by the reduced mass the stretch of a bond to one of its atoms is too low, by up to about half where that atom is much the lighter. Reactants and products are each at their lowest found, and apart, from runs that aren't among those timed here. Atoms count as bonded within 1.22 times the sum of their covalent radii plus 0.1 Å, and hollows of different stacking aren't told apart.", "search": "The learned potential PET-MAD began 18 scans and 40 guesses with the bonds half made, and refined the lowest, which it also tried at 24 other places. Another learned potential climbed from 32 copies of the lowest tops. DFT tried 2 of the lowest paths, and a lower one may exist. Moves between sites and conformers are taken to be faster than the step. One calculator jumped between all these structures, which is the likely cause of any warning on its trajectory's energy.", "known_errors": ["Against 15 barriers of small molecules on Ru, Rh, Ir and NiAl, derived from measurements (three are those of functionals that match molecular beams, one of them RPBE), the mean absolute error was 0.41 eV (46% of the mean size) in rev-vdW-DF2, 0.50 (55%) in r²SCAN+rVV10, 0.35 (39%) in optB88-vdW and 0.16 (18%) in RPBE. On average rev-vdW-DF2 put the 7 from the gas 0.56 eV (77%) too low, the 5 splittings on the surface 0.29 eV (31%) too low and the 3 recombinations 0.28 eV (22%) too high. In rev-vdW-DF2, 29 differences between them of over 0.2 eV (0.87 on average) were 58% off, and 86% had the right sign. So rev-vdW-DF2 missed our pass mark (0.2 eV and 25%, with differences under 50% off and 85% right in sign). RPBE met it. Trends between faces are barely tested. No measured case had a halogen, a precursor or a large ligand, or was on Mo or a silicide.", "A random 162 steps were searched again on PET-MAD alone, about three times as hard and from another seed. In rev-vdW-DF2 its top was over 0.1 eV lower (about 14% of a typical barrier) in 24, and that much higher in 11. Only 10 of the lower ones were converged saddles that lead to the products, and those were at most 0.5 eV lower.", "As a test of the program alone, VASP made r²SCAN+rVV10 single points on the same structures for 1099 steps of smaller fragments without spin. Its barriers differed from our DFT code's by a mean 0.004 eV (0.6% of their mean size), and by at most 0.03."], "outcome": "The top is a saddle that was converged on DFT's forces, with a negative curvature along its mode. DFT relaxations from its two sides gave the structures before and after it. Those could stop at 0.05 eV/Å, so either may be a shelf and no true minimum.", "top_above_the_reactants_eV": {"rev-vdW-DF2": 0.23, "r²SCAN+rVV10": 0.26, "optB88-vdW": 0.23, "RPBE": 0.23, "range": "0.03 eV, 13% of their mean size (0.03 eV without RPBE)"}, "reaction_energy_eV": {"rev-vdW-DF2": 0.05, "r²SCAN+rVV10": -0.07, "optB88-vdW": 0.13, "RPBE": -0.01, "range": "0.20 eV, of values near zero (0.20 eV without RPBE)", "signs": "differ"}, "rates": {"about": "By transition-state theory, at kT/h over the highest in free energy of the top and the two sides, with no tunnelling, diffusion or count of equivalent paths. Where two fragments meet, a constant is per site, and is to be multiplied by both coverages. The adsorbate's atoms vibrate harmonically on a rigid slab, with imaginary modes and those under 50 cm⁻¹ raised to that, which understates the entropy of what is loosely bound.", "°C": [200, 300, 400], "forward": {"rev-vdW-DF2_zero_point_change_to_the_top_eV": -0.01, "rev-vdW-DF2_prefactor_over_the_top_at_300_°C_per_s": "3.7e+12", "log10_rate_constant_per_s": {"rev-vdW-DF2": [10.2, 10.6, 10.9], "r²SCAN+rVV10": [9.9, 10.4, 10.7], "optB88-vdW": [10.1, 10.6, 10.9], "RPBE": [10.1, 10.6, 10.9], "range": [0.3, 0.2, 0.2], "range_without_RPBE": [0.3, 0.2, 0.2]}}, "backward": {"rev-vdW-DF2_zero_point_change_to_the_top_eV": -0.01, "rev-vdW-DF2_prefactor_over_the_top_at_300_°C_per_s": "3.3e+12", "log10_rate_constant_per_s": {"rev-vdW-DF2": [10.6, 10.9, 11.2], "r²SCAN+rVV10": [9.1, 9.7, 10.1], "optB88-vdW": [11.4, 11.6, 11.8], "RPBE": [10.0, 10.4, 10.8], "range": [2.3, 1.9, 1.7], "range_without_RPBE": [2.3, 1.9, 1.7]}}}, "in_rev-vdW-DF2": {"apart": {"SiFI2*": "Si to 1 Co; I to 1 Co (×2)", "SiFI*": "Si to 2 Co and 2 Si; I to 1 Co and 1 Si", "I*": "I to 1 Co and 1 Si"}, "along_the_path": {"before": {"eV_against_the_top_on_the_structures_mesh": -0.24, "parting_Si2–I4_Å": 2.83, "bonded": "Si to 1 Co; I to 1 Co (×2)"}, "top": {"eV_against_the_top_on_the_structures_mesh": 0.0, "parting_Si2–I4_Å": 4.41, "bonded": "Si to 1 Co; I to 1 Co; I to 1 Co and 1 Si"}, "after": {"eV_against_the_top_on_the_structures_mesh": -0.22, "parting_Si2–I4_Å": 4.87, "bonded": "Si to 2 Co and 2 Si; I to 1 Co and 1 Si (×2)"}}, "at_the_top": {"bonds_to_the_slab_Å": {"Si2–Co(s)": [2.11], "I3–Co(s)": [2.62], "I4–Co(s)": [2.56], "I4–Si(s)": [2.86]}, "own_bonds_Å": {"F1–Si2": 1.61, "Si2–I3": 2.69}, "bader_charge_e": -0.13, "bader_charges_e": {"F1": -0.86, "Si2": 1.3, "I3": -0.27, "I4": -0.31}, "work_function_eV": {"clean": 4.79, "with_it": 4.95}, "d_band_centre_of_the_bonded_atoms_when_clean_eV": -1.05, "largest_move_of_a_slab_atom_Å": 0.15, "wavenumbers_cm-1": "19i 30 38 42 65 100 117 138 146 191 333 831", "structure_Å": "F1 0.00 0.00 3.15; Si2 0.91 -0.36 1.87; I3 3.00 1.21 2.52; I4 2.94 -4.22 2.46; Co(s) 0.63 -1.34 0.03; Co(s) 3.67 1.66 0.03; Si(s) 1.57 -3.46 0.06; Co(s) 3.70 -4.54 0.04"}}, "run_times": ["a search for a fragment's poses with the learned potential PET-MAD (100 atoms): 578 s on 16 vCPUs (Intel Xeon).", "a search for a step's saddles with the learned potential PET-MAD (100 atoms): 1,853 s on 16 vCPUs (AMD EPYC).", "rev-vdW-DF2 search for a saddle and its ends in our DFT code, with the learned potential PET-MAD choosing the steps, 2 runs (100 atoms): 325 to 1,444 s each on 16 vCPUs (AMD EPYC, Intel Xeon).", "rev-vdW-DF2 relaxation of a slab in our DFT code (96 atoms): 26 s on 16 vCPUs (AMD EPYC).", "rev-vdW-DF2 single point on a slab in our DFT code, with a search for lower electronic states, 3 runs (96 to 100 atoms): 18 to 542 s each on 16 vCPUs (AMD EPYC).", "r²SCAN+rVV10 single point on a slab in our DFT code, with a search for lower electronic states, 2 runs (96 to 100 atoms): 173 to 244 s each on 16 vCPUs (AMD EPYC, Intel Xeon).", "optB88-vdW single point on a slab in our DFT code, with a search for lower electronic states, 2 runs (96 to 100 atoms): 42 to 80 s each on 16 vCPUs (AMD EPYC).", "RPBE single point on a slab in our DFT code, with a search for lower electronic states, 2 runs (96 to 100 atoms): 36 to 65 s each on 16 vCPUs (AMD EPYC, Intel Xeon).", "searches for saddles and their ends with a learned potential, and not DFT (100 atoms): 22 s on one shared H100.", "rev-vdW-DF2 force constants of an adsorbate by finite differences in our DFT code (100 atoms): 431 s on 16 vCPUs (Intel Xeon)."]}